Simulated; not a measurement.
{"formula": "ZnSiO3", "space_group": "Ibam", "property": "Bader charges", "method": {"name": "r²SCAN, with Bader's analysis of the density", "program": "our DFT code", "known_error": "In our tests on over 100 crystals, our DFT code's and VASP's mean charges of an element differed by 0.01 e in the median, and by about 0.3 e at most, in perchlorates, where our DFT code's match a calculation with all the electrons."}, "notes": ["Sites are numbered by element in the order of the structure's list, and are given only where an element's atoms differ by 0.05 e or more.", "A Bader charge is not an oxidation state: in a salt it's usually smaller, and in an alloy it also counts how the atoms share the space.", "Our own script averages the atoms' charges, and gives any maximum of the density on a bond between two like atoms of a non-metal or metalloid to those atoms.", "The remaining notes are on the crystal's structure and ground state.", "The gap in r²SCAN is typically 20 to 30% too narrow, by our tests."], "caution": "The crystal's structure or ground state is in some doubt; see the notes after the results.", "structure": {"cell": {"a": 9.385, "b": 9.625, "c": 5.469}, "sites": [["Zn", "8g", 0, 0.1886, 0.25], ["Si", "8j", 0.2084, 0.4179, 0], ["O", "8f", 0.3347, 0, 0.25], ["O", "8j", 0.12, 0.8963, 0], ["O", "8j", 0.1189, 0.274, 0]], "relaxed_in": "r²SCAN", "starting_structure": "a calculated one from the Alexandria database"}, "values": {"mean_charges_e": {"Zn": 1.37, "Si": 3.34, "O": -1.57}, "charges_of_unlike_sites_e": {"O1": -1.69, "O2": -1.51, "O3": -1.51}, "mean_basin_volumes_Å3": {"Zn": 10.8, "Si": 2.8, "O": 16.1}}, "ground_state": {"method": "r²SCAN", "program": "our DFT code", "energy_above_hull_meV_per_atom": 39, "magnetic_order": "none"}, "notes_on_the_results": {"notes": ["The remaining notes are on the crystal's structure and ground state.", "The crystal's relaxation moved far from the starting structure.", "Another structure of this formula, a measured one (COD 2106565) in space group C2/c, lies 11 meV per atom below the crystal."]}, "run_times": {"this_property": ["Our DFT code, r²SCAN single point with Bader charges (20 atoms, 160 k-points): 36 s on 4 vCPUs (AMD EPYC)."]}}